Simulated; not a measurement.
{"formula": "Ca2Ir3ZnSi4", "space_group": "P-4m2", "property": "optical response and colour of a metal", "method": {"name": "r²SCAN", "program": "dft", "known_error": "In our tests on 21 metals, its reflectance near 633 nm missed the measured one by 4 percentage points in the median, but by 19 to 28 in copper, TiN and AuAl₂, and in an earlier test by 38 in VN."}, "notes": ["The spectrum is that of independent particles, without local fields or spin–orbit coupling. The free electrons' damping isn't calculated, but taken as 0.1 eV. The transitions between bands are smeared by 0.1 eV, and their lifetimes, which would smooth peaks and dips, are left out.", "A reflectance is a flat surface's at normal incidence, and the colour is that of its mirror reflection in daylight. They and ε are means over polarisations. The film is free-standing and has that mean ε, and the sunlight is AM1.5G. The sphere is far smaller than the wavelength, and a value for a range is a mean over photon energy.", "The lowest plasmon is taken as the first energy at which ε₁ rises through zero with an ε₂ under 2, or under 5 if that zero is sharp. The strongest peak of energy loss can lie far higher. Over 8 eV ε₁ often grazes zero, so the plasmon can be many eV wide, and another zero could have counted. Its energy hasn't been tested against measurement."], "structure": {"cell": {"a": 4.076, "c": 10.175}, "sites": [["Ca", "2g", 0, 0.5, 0.2528], ["Ir", "1a", 0, 0, 0], ["Ir", "2g", 0, 0.5, 0.6262], ["Zn", "1b", 0.5, 0.5, 0], ["Si", "1c", 0.5, 0.5, 0.5], ["Si", "1d", 0, 0, 0.5], ["Si", "2g", 0, 0.5, 0.8631]], "relaxed_in": "r²SCAN", "starting_structure": "a calculated one from the Alexandria database"}, "values": {"unscreened_plasma_energy_of_free_electrons_eV": 4.52, "least_unscreened_plasma_energy_over_polarisations_eV": 3.23, "polarisation_of_plasmon_and_onset": "across c", "lowest_plasmon_eV": 18.09, "interband_onset_eV": null, "reflectance_percent": {"450 nm": 43, "550 nm": 61, "633 nm": 71, "650 nm": 71}, "permittivity_at_633_nm": {"ε1": -13, "ε2": 13}, "interband_ε2": {"0.5 eV": 70, "0.75 eV": 63, "1 eV": 42, "1.25 eV": 36, "1.5 eV": 26, "2 eV": 12, "3 eV": 8.7, "5 eV": 6.3}, "plasmonic_quality_−ε1/ε2_at_633_nm": 1.0, "colour_CIELAB": {"L*": 82, "a*": 4, "b*": 18, "C*": 18}, "sunlight_absorbed_by_an_opaque_piece_percent": 34, "daylight_through_a_10_nm_film_percent": 41, "width_of_hyperbolic_range_eV": 0.0, "absorption_of_a_small_sphere_in_water_um2_per_um3": {"400 to 700 nm": 26, "700 to 1350 nm": 4.0}, "mean_interband_ε2_from_800_to_2500_nm": 46}, "ground_state": {"method": "r²SCAN", "program": "dft", "energy_above_hull_meV_per_atom": 94, "magnetic_order": "none"}, "notes_on_the_results": {"notes": ["The free electrons' plasma energy is 4.52 eV (5.0 across c and 3.2 along c). The plasmon is given for light polarised across c, where the crystal conducts best. That polarisation's ε₁ first rises through zero at 3.85 eV, but with an ε₂ of 5.9 that is too damped to count as a plasmon. The lowest zero that is sharp, or has little loss, is the plasmon at 18.09 eV.", "For light polarised across c, the ε₂ of the transitions between bands is already over 1 at 0.3 eV, the lowest energy that is looked at, so no onset is given. A clear window, in which it stays under 1 just above the plasmon, is looked for only where the plasmon lies under 5 eV.", "At 633 nm, depending on the polarisation, it reflects 69% across c and 74% along c, a contrast of 4 points by the unrounded values.", "The absorption of a small sphere of it in water has no strong, clear peak between 0.5 and 5 eV. The sphere's plasmon needs ε₁ near −3.5 and a small ε₂.", "From 5.48 eV to 6.27 eV, ε₁ is negative for one polarisation and positive for another, and that is the widest of several such stretches. But to count as hyperbolic it has to be larger in size than ε₂ in both, and no such range is 0.05 eV wide. Within that stretch it comes nearest at 5.80 eV, where ε is 2.3 + 6.1i across c and −0.40 + 6.4i along c."]}, "run_times": {"this_property": ["r²SCAN single point with independent-particle optics (10 atoms, 384 k-points, 192-point k-mesh for the optics, 130 bands, k·p interpolation between the k-points): 1.7 min on 4 vCPUs (AMD EPYC)."]}}